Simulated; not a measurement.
{"formula": "Sc4PtZn3", "space_group": "Pmmm", "property": "optical response and colour of a metal", "method": {"name": "r²SCAN", "program": "dft", "known_error": "In our tests on 21 metals, its reflectance near 633 nm missed the measured one by 4 percentage points in the median, but by 19 to 28 in copper, TiN and AuAl₂, and in an earlier test by 38 in VN."}, "notes": ["The spectrum is that of independent particles, without local fields or spin–orbit coupling. The free electrons' damping isn't calculated, but taken as 0.1 eV. The transitions between bands are smeared by 0.1 eV, and their lifetimes, which would smooth peaks and dips, are left out.", "A reflectance is a flat surface's at normal incidence, and the colour is that of its mirror reflection in daylight. They and ε are means over polarisations. The film is free-standing and has that mean ε, and the sunlight is AM1.5G. The sphere is far smaller than the wavelength, and a value for a range is a mean over photon energy.", "The lowest plasmon is taken as the first energy at which ε₁ rises through zero with an ε₂ under 2, or under 5 if that zero is sharp. The strongest peak of energy loss can lie far higher. Over 8 eV ε₁ often grazes zero, so the plasmon can be many eV wide, and another zero could have counted. Its energy hasn't been tested against measurement."], "values": {"unscreened_plasma_energy_of_free_electrons_eV": 3.82, "least_unscreened_plasma_energy_over_polarisations_eV": 3.0, "polarisation_of_plasmon_and_onset": "along a", "lowest_plasmon_eV": 13.27, "interband_onset_eV": null, "reflectance_percent": {"450 nm": 42, "550 nm": 48, "633 nm": 51, "650 nm": 51}, "permittivity_at_633_nm": {"ε1": -1.4, "ε2": 15}, "interband_ε2": {"0.5 eV": 70, "0.75 eV": 30, "1 eV": 18, "1.25 eV": 17, "1.5 eV": 19, "2 eV": 15, "3 eV": 9.5, "5 eV": 10}, "plasmonic_quality_−ε1/ε2_at_633_nm": 0.09, "colour_CIELAB": {"L*": 75, "a*": 0, "b*": 7, "C*": 7}, "sunlight_absorbed_by_an_opaque_piece_percent": 45, "daylight_through_a_10_nm_film_percent": 33, "width_of_hyperbolic_range_eV": 0.0, "absorption_of_a_small_sphere_in_water_um2_per_um3": {"400 to 700 nm": 21, "700 to 1350 nm": 7.6}, "mean_interband_ε2_from_800_to_2500_nm": 26}, "structure": {"cell": {"a": 3.339, "b": 4.669, "c": 9.336}, "sites": [["Sc", "1a", 0, 0, 0], ["Sc", "1c", 0, 0, 0.5], ["Sc", "2r", 0, 0.5, 0.2429], ["Pt", "1f", 0.5, 0.5, 0], ["Zn", "1h", 0.5, 0.5, 0.5], ["Zn", "2s", 0.5, 0, 0.2544]], "relaxed_in": "r²SCAN", "starting_structure": "a calculated one from the Alexandria database"}, "ground_state": {"method": "r²SCAN", "program": "dft", "energy_above_hull_meV_per_atom": 3, "magnetic_order": "none"}, "notes_on_the_results": {"notes": ["The free electrons' plasma energy is 3.82 eV (4.7 along a, 3.5 along b and 3.0 along c). The plasmon is given for light polarised along a, where the crystal conducts best. That polarisation's ε₁ first rises through zero at 1.34 eV, but with an ε₂ of 13 that is too damped to count as a plasmon. The lowest zero that is sharp, or has little loss, is the plasmon at 13.27 eV.", "For light polarised along a, the ε₂ of the transitions between bands is already over 1 at 0.3 eV, the lowest energy that is looked at, so no onset is given. A clear window, in which it stays under 1 just above the plasmon, is looked for only where the plasmon lies under 5 eV.", "At 633 nm, depending on the polarisation, it reflects 49% along a, 50% along b and 54% along c, a contrast of 5 points.", "The absorption of a small sphere of it in water has no strong, clear peak between 0.5 and 5 eV, but rises to 46 μm² per μm³ by 5 eV. The sphere's plasmon needs ε₁ near −3.5 and a small ε₂.", "From 2.27 eV to 2.85 eV, ε₁ is negative for one polarisation and positive for another, and that is the widest of several such stretches. But to count as hyperbolic it has to be larger in size than ε₂ in both, and no such range is 0.05 eV wide. Within that stretch it comes nearest at 2.48 eV, where ε is 1.1 + 11i along a, −1.2 + 12i along b and −1.2 + 11i along c."]}, "run_times": {"this_property": ["r²SCAN single point with independent-particle optics (8 atoms, 420 k-points, 210-point k-mesh for the optics, 119 bands, k·p interpolation between the k-points): 95 s on 4 vCPUs (AMD EPYC)."]}}